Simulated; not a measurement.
{"formula": "LaAu3Sc4O12", "space_group": "Im-3", "property": "Seebeck coefficient against doping and temperature", "of": {"carriers": "holes"}, "method": {"name": "Boltzmann equation at a constant relaxation time, on HSE06's bands with spin–orbit coupling", "program": "The DFT code and BoltzTraP2 26.3.1", "known_error": "In our only tests with gaps over 1 eV in r²SCAN, on three oxides and TiCoSb, whose gaps reach 2.2 eV, it fell short of all 14 measured coefficients, typically by a third. Our tests had bands that were fitted to HSE06's levels at fewer k-points."}, "notes": ["Each mass is that of one parabolic band with as many holes and the same conductivity or Seebeck coefficient.", "While one sign of carrier conducts, the coefficient depends on how the relaxation time changes with energy, and not on its length. The second set of values has scattering in proportion to the density of states, which in doped crystals missed measurements by more, nearly always falling short, and sometimes had the wrong sign.", "Doping only moves the Fermi level in the static crystal's bands, which is crude at 10²¹ per cm³. Phonon drag and polarons are left out, and whether the crystal can be so doped or so heated isn't calculated.", "The remaining notes are on the crystal's structure and ground state.", "In our tests on compounds of Rh, Ir, Pd, Pt or Au with oxygen or a halogen, the gap in r²SCAN was typically 30 to 50% narrower than HSE06's, which may itself be too wide."], "caution": "Some of these results are doubtful; see the notes after them.", "structure": {"cell": {"a": 7.845}, "sites": [["La", "2a", 0, 0, 0], ["Au", "6b", 0, 0.5, 0.5], ["Sc", "8c", 0.25, 0.25, 0.25], ["O", "24g", 0, 0.1654, 0.3018]], "relaxed_in": "r²SCAN", "starting_structure": "a calculated one from the Alexandria database"}, "values": {"net_doping_per_cm3": [1e+18, 1e+19, 1e+20, 1e+21], "seebeck_coefficient_microvolt_per_K": {"300 K": [755, 557, 358, 159], "600 K": [801, 602, 404, 204], "900 K": [829, 631, 432, 233]}, "seebeck_coefficient_with_scattering_by_density_of_states_microvolt_per_K": {"300 K": [733, 535, 337, 146], "600 K": [790, 592, 393, 194], "900 K": [822, 623, 425, 226]}, "conductivity_over_relaxation_time_1e18_per_ohm_m_s": {"300 K": [0.011, 0.11, 1.0, 9.5], "600 K": [0.0069, 0.069, 0.68, 6.3], "900 K": [0.0049, 0.049, 0.49, 4.6]}, "fermi_level_below_the_valence_band_top_eV": {"300 K": [-0.18, -0.12, -0.06, 0.01], "600 K": [-0.4, -0.28, -0.16, -0.03], "900 K": [-0.64, -0.46, -0.28, -0.1]}, "conductivity_mass_in_electron_masses": {"300 K": [2.7, 2.7, 2.7, 3.0], "600 K": [4.1, 4.1, 4.1, 4.5], "900 K": [5.7, 5.7, 5.8, 6.2]}, "seebeck_mass_in_electron_masses": {"300 K": [7.6, 7.6, 7.5, 6.6], "600 K": [5.4, 5.4, 5.4, 5.0], "900 K": [4.5, 4.5, 4.5, 4.2]}, "highest_power_factor_over_relaxation_time_1e10_W_per_m_K2_s": {"300 K": 25, "600 K": 26, "900 K": 25}, "doping_at_that_power_factor_per_cm3": {"300 K": 7e+20, "600 K": 1e+21, "900 K": 1e+21}, "seebeck_coefficient_at_that_power_factor_microvolt_per_K": {"300 K": 189, "600 K": 204, "900 K": 233}, "gap_of_these_bands_eV": 3.49}, "ground_state": {"method": "r²SCAN", "program": "dft", "energy_above_hull_meV_per_atom": 0, "magnetic_order": "none"}, "notes_on_the_results": {"notes": ["HSE06's levels were calculated at every k-point. A rough fit to them, from r²SCAN's bands, served only to choose the first of those k-points.", "The bands have a gap of 3.49 eV, against a gap of 2.21 eV in r²SCAN with spin–orbit coupling. HSE06 places f bands only roughly, so these results would be unreliable if the narrow f bands of La lay near a band edge, which this calculation doesn't tell.", "Within 0.3 eV of their top, the valence bands have maxima at a point near k = (0.44, 0, 0) (6 valleys), at a point near k = (0.38, 0, 0.32) (one valley, 0.14 eV lower) and at a point near k = (0.26, 0.26, 0.25) (8 valleys, 0.22 eV lower). Here k is in the reciprocal axes of the conventional cell. Valleys with a barrier of under 15 meV between them count as one. Where two bands cross, the interpolation can make the crossing look like a valley.", "The sums count the calculated bands' states within 1.2 eV of the band edges, with BoltzTraP2's limit on the Fermi function's argument (fd._FD_XMAX) set to 60. For the second set, our script finds the mean squared velocity at each energy in bins of 0.005 meV, on up to eight randomly shifted k-meshes.", "BoltzTraP2 interpolated the bands from 87 k-points that symmetry leaves distinct, and misses further points near the edges by about 1 meV. As a check, the sums were repeated with those further points in the interpolation, with other random shifts. That changes the given tables of Seebeck coefficients and conductivities by 1% or less, with a coefficient's size taken as at least 86 μV/K and at most 500.", "The highest power factor is sought among the dopings of 10¹⁷ to 10²¹ per cm³ that give the coefficient the carriers' own sign, and leave the Fermi level within 0.5 eV of the gap. At 600 and 900 K it is still rising at one of those limits."]}, "run_times": {"this_property": ["r²SCAN+SOC single point with band energies, 5 runs (20 atoms, 32 k-points): from 13 s (bands at 5 k-points) to 47 s (bands at 51 k-points) on 16 vCPUs (Intel Xeon), summing to 2.1 min.", "Gaussian-process model of a hybrid's correction to the bands, 3 runs: 1 to 2 s each on 4 vCPUs (Intel Xeon), summing to 4 s.", "HSE06+SOC single point with band energies, 5 runs (20 atoms, 3×3×3 k-mesh, bands at 6 k-points, light settings): 52 s to 2.9 min each on 32 vCPUs, summing to 10 min.", "HSE06+SOC single point with band energies, 3 runs (20 atoms, 3×3×3 k-mesh, bands at 41 k-points, light settings): 3.4 to 6.5 min each on 32 vCPUs (Intel Xeon), summing to 16 min.", "BoltzTraP2, band interpolation and Boltzmann transport, 2 runs (20 atoms, 15 bands): 36 s (123 irreducible k-points) and 38 s (87 irreducible k-points) on 4 vCPUs (AMD EPYC).", "BoltzTraP2, band interpolation and search for valleys (20 atoms, 15 bands, 87 irreducible k-points): 4 s on 4 vCPUs (AMD EPYC).", "Together these used 14 vCPU-hours."]}}